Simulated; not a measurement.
{"title": "The residual resistivity of amorphous Co2Si", "composition, at.%": {"Co": 66.7, "Si": 33.3}, "the perfect crystal": "Co2Si (space group Pnma), Pnma (62)", "series": ["The residual resistivity of amorphous Co–Si", "The residual resistivity of Co2Si (space group Pnma) as it loses its order", "The residual resistivity of amorphous silicides"], "method": "The Kubo–Greenwood formula, summed by our own script on the levels and velocities of plane-wave PAW DFT in VASP 6.6.1, in PBEsol, r²SCAN and LDA, all on structures that PBEsol relaxed at 400 eV on 2×2×2 k-points. Each method has one self-consistent run on each cell, on 8 other inequivalent k-points, at 400 eV, with a Gaussian smearing of 0.1 eV and the PBE PAW datasets Si and Co. The moments are collinear and began parallel, but were free to turn over, and no other magnetic order was tried. Each spin's resistivity is fitted alone, and the two are combined in parallel, as if no spin flipped. PBEsol comes first, since r²SCAN tends to overestimate metals' moments. Since weak moments are easily lost, each run's charge first settled without spin, and moments of 0.8 μB on each Co then had 20 steps of plain mixing, before Pulay's. The atoms' relaxation lacked that care, and may have had smaller moments or none. A periodic cell conducts perfectly by itself, so each one's conductivity, as a mean over directions, was summed with an added scattering rate η of 0.1 to 0.5 eV (a Lorentzian's half width), and fitted to 1/(ρ + aη) + cη. The result is the cells' mean ρ, and the extrapolation is our own. The atoms are at rest, so it leaves out phonons, as well as grain boundaries, surfaces, spin–orbit coupling and localisation beyond the cell.", "structures found by": "Three glasses of 141 atoms in a cube were quenched on the learned potential PET-MAD-XS, which has no spin, with every mass set to 40 u. Each random packing was held at 3200 K for 4 ps, cooled to 960 K at a fixed volume, in 20 ps, and then further at zero pressure. The learned potential PET-MAD relaxed its atoms, and PBEsol then relaxed those and its volume. That is a far faster quench than any real one, and a deposited film may be less dense, differently ordered, partly crystalline or of several phases.", "our tests": "We haven't tested the size of the glass's cell, or the speed of its quench.", "lab check": "This method missed its lab check on glasses. r²SCAN (or PBEsol, for one with moments) was off by a factor of 1.5 on average, where our limit for passing is 1.35, against the measured resistivities of 14 amorphous alloys of transition metals with Si, Al or N. It was too low for 12 of them, and sevenfold too low for the richest in Si. It also put two of Ti with Si in the wrong order, among three pairs that differ only in composition. All were of two elements, only one had N, and none had Cu, Ru, Rh, Ir, B, C, O or two transition metals.", "doubts": ["Its moments began parallel, and its electrons' spins never flip. Unaligned moments or spin–orbit coupling could raise the value. r²SCAN tends to overestimate metals' moments."], "results": {"PBEsol": {"the residual resistivity, in µΩ·cm": 155, "the same from each cell alone, µΩ·cm": [160, 152, 154], "the same from η of 0.2 to 0.6 eV, µΩ·cm": 154, "the same for each spin alone, along the starting moments and against them, as a mean over the cells with spin, µΩ·cm": [270, 370], "states at the Fermi level, per eV and atom": 0.97, "the perfect crystal's states there": 0.84, "energy over the perfect crystal, eV per atom": 0.184, "mean and largest size of an atom's moment, μB": [0.38, 1.46], "each cell's net moment and the sum of its atoms' moments' sizes, μB": [[53.4, 55.6], [54.4, 56.4], [49.0, 50.8]]}, "r²SCAN": {"the residual resistivity, in µΩ·cm": 180, "the same from each cell alone, µΩ·cm": [185, 160, 195], "the same from η of 0.2 to 0.6 eV, µΩ·cm": 178, "the same for each spin alone, along the starting moments and against them, as a mean over the cells with spin, µΩ·cm": [260, 580], "states at the Fermi level, per eV and atom": 0.63, "the perfect crystal's states there": 0.52, "energy over the perfect crystal, eV per atom": 0.16, "mean and largest size of an atom's moment, μB": [0.71, 1.86], "each cell's net moment and the sum of its atoms' moments' sizes, μB": [[98.6, 101.6], [98.8, 102.0], [95.2, 98.4]]}, "LDA": {"the residual resistivity, in µΩ·cm": 152, "the same from each cell alone, µΩ·cm": [155, 147, 153], "the same from η of 0.2 to 0.6 eV, µΩ·cm": 150, "the same for each spin alone, along the starting moments and against them, as a mean over the cells with spin, µΩ·cm": [280, 340], "states at the Fermi level, per eV and atom": 1.1, "the perfect crystal's states there": 0.99, "energy over the perfect crystal, eV per atom": 0.195, "mean and largest size of an atom's moment, μB": [0.28, 1.29], "each cell's net moment and the sum of its atoms' moments' sizes, μB": [[39.3, 40.7], [39.6, 40.8], [34.3, 35.5]]}}, "the methods' range, as % of their mean": 17, "the relaxed cells, in PBEsol": {"density, g/cm³": 7.6, "the perfect crystal's density, g/cm³": 7.9, "swelling over the perfect crystal with as many atoms, % by volume (unsure by 0.5 points or more)": 4.0, "shortest and typical distance from an atom of the first element to the nearest of the second, Å": {"Si–Si": [2.4, 2.65], "Si–Co": [2.12, 2.23], "Co–Co": [2.22, 2.39]}}, "the first cell": {"vectors, Å": [[11.441, 0.0, 0.0], [0.0, 11.441, 0.0], [0.0, 0.0, 11.441]], "atoms, Å": [["Si", 3.96, 11.19, 3.93], ["Si", 0.57, 0.97, 8.24], ["Si", 8.69, 5.44, 11.2], ["Si", 0.54, 4.12, 8.11], ["Si", 9.81, 9.98, 11.14], ["Si", 7.69, 8.31, 9.27], ["Si", 2.32, 9.88, 6.18], ["Si", 5.0, 4.28, 4.89], ["Si", 11.34, 4.51, 0.51], ["Si", 8.02, 6.26, 7.21], ["Si", 8.79, 3.87, 2.8], ["Si", 5.18, 10.41, 0.66], ["Si", 1.65, 8.22, 0.82], ["Si", 0.82, 10.96, 2.13], ["Si", 6.24, 2.09, 6.21], ["Si", 10.16, 11.15, 5.14], ["Si", 2.8, 0.1, 0.74], ["Si", 1.04, 8.71, 3.34], ["Si", 5.1, 7.85, 5.16], ["Si", 10.92, 6.38, 5.54], ["Si", 8.81, 8.01, 2.52], ["Si", 0.86, 1.8, 0.78], ["Si", 6.26, 2.41, 2.34], ["Si", 2.69, 4.9, 6.24], ["Si", 2.63, 1.3, 5.3], ["Si", 5.09, 4.08, 8.22], ["Si", 5.06, 6.02, 0.9], ["Si", 6.41, 4.36, 10.43], ["Si", 8.4, 4.26, 8.57], ["Si", 8.57, 1.29, 9.05], ["Si", 2.88, 1.99, 9.03], ["Si", 0.91, 8.35, 7.47], ["Si", 3.76, 7.7, 10.42], ["Si", 8.78, 4.57, 5.31], ["Si", 2.87, 6.55, 8.51], ["Si", 4.57, 10.8, 8.49], ["Si", 2.85, 4.23, 11.0], ["Si", 11.09, 6.59, 8.87], ["Si", 1.2, 10.1, 9.27], ["Si", 7.67, 10.29, 3.5], ["Si", 8.63, 2.04, 1.12], ["Si", 0.6, 2.95, 3.83], ["Si", 5.16, 7.87, 8.17], ["Si", 8.56, 9.9, 6.89], ["Si", 1.66, 5.38, 3.57], ["Si", 10.92, 2.33, 6.32], ["Si", 3.71, 2.97, 2.4], ["Co", 8.18, 0.84, 5.31], ["Co", 2.72, 0.21, 7.57], ["Co", 6.77, 8.67, 1.52], ["Co", 8.95, 6.5, 9.27], ["Co", 6.51, 0.19, 9.71], ["Co", 6.32, 0.61, 3.92], ["Co", 10.93, 6.68, 11.1], ["Co", 2.76, 7.36, 2.64], ["Co", 2.81, 9.82, 2.12], ["Co", 6.47, 5.98, 5.01], ["Co", 4.4, 5.56, 10.02], ["Co", 4.64, 2.93, 10.07], ["Co", 5.22, 7.15, 2.94], ["Co", 10.77, 8.4, 1.29], ["Co", 10.67, 0.2, 9.81], ["Co", 2.69, 3.54, 4.43], ["Co", 1.05, 6.13, 7.2], ["Co", 8.46, 0.42, 11.09], ["Co", 4.58, 9.5, 6.57], ["Co", 1.06, 3.03, 10.1], ["Co", 4.97, 3.78, 0.78], ["Co", 3.34, 8.91, 4.33], ["Co", 6.55, 9.78, 8.04], ["Co", 6.82, 8.0, 6.54], ["Co", 4.37, 0.56, 10.55], ["Co", 6.26, 7.27, 10.8], ["Co", 7.31, 9.82, 11.03], ["Co", 1.7, 10.79, 4.18], ["Co", 5.23, 9.36, 10.07], ["Co", 10.01, 7.89, 7.2], ["Co", 3.03, 2.23, 0.35], ["Co", 8.75, 6.93, 5.33], ["Co", 4.64, 2.1, 4.23], ["Co", 8.42, 3.09, 10.48], ["Co", 4.42, 8.3, 1.03], ["Co", 6.41, 1.92, 11.38], ["Co", 0.66, 0.28, 6.1], ["Co", 1.67, 0.62, 10.29], ["Co", 10.46, 0.36, 1.16], ["Co", 11.28, 0.88, 3.61], ["Co", 9.73, 2.63, 4.45], ["Co", 10.65, 7.44, 3.61], ["Co", 6.69, 4.32, 6.7], ["Co", 9.73, 0.57, 7.25], ["Co", 3.06, 9.03, 8.49], ["Co", 2.75, 6.28, 0.45], ["Co", 7.08, 8.11, 4.01], ["Co", 2.21, 1.34, 2.81], ["Co", 3.69, 5.17, 2.47], ["Co", 6.79, 2.65, 8.72], ["Co", 4.05, 2.92, 6.47], ["Co", 7.17, 3.09, 4.41], ["Co", 1.49, 7.13, 4.88], ["Co", 10.92, 10.12, 7.71], ["Co", 6.49, 5.98, 8.72], ["Co", 0.61, 6.34, 1.81], ["Co", 2.97, 9.79, 10.88], ["Co", 10.43, 4.52, 9.91], ["Co", 0.48, 4.3, 5.63], ["Co", 5.37, 9.75, 3.01], ["Co", 3.0, 7.6, 6.53], ["Co", 7.22, 6.46, 1.49], ["Co", 1.33, 5.49, 9.87], ["Co", 0.63, 10.09, 0.04], ["Co", 7.42, 4.03, 1.05], ["Co", 8.74, 10.08, 1.55], ["Co", 10.45, 9.99, 3.16], ["Co", 6.08, 4.77, 2.86], ["Co", 1.7, 2.49, 6.98], ["Co", 8.72, 7.85, 0.01], ["Co", 6.96, 0.16, 1.57], ["Co", 2.86, 4.2, 8.44], ["Co", 8.58, 2.75, 6.73], ["Co", 3.71, 6.17, 4.63], ["Co", 7.18, 0.48, 7.43], ["Co", 1.57, 3.84, 1.87], ["Co", 0.1, 9.24, 5.46], ["Co", 10.35, 2.59, 8.6], ["Co", 4.76, 5.92, 6.94], ["Co", 9.09, 9.12, 4.9], ["Co", 4.79, 0.37, 6.03], ["Co", 4.9, 1.48, 8.18], ["Co", 10.07, 5.11, 7.25], ["Co", 10.58, 8.68, 9.56], ["Co", 1.43, 7.87, 10.05], ["Co", 4.62, 0.83, 1.92], ["Co", 6.67, 10.21, 5.55], ["Co", 9.71, 6.06, 1.64], ["Co", 10.62, 2.74, 2.06], ["Co", 10.72, 4.94, 3.48], ["Co", 8.24, 5.87, 3.46], ["Co", 10.45, 2.24, 11.03], ["Co", 8.93, 0.77, 3.04], ["Co", 8.73, 10.39, 9.06]]}, "run_times": ["melting and quenching, on the learned potential PET-MAD-XS, 3 runs (141 atoms): 886 to 940 s each on 4 vCPUs (Intel Xeon).", "relaxations with the learned potential PET-MAD, and not DFT, 4 runs (141 to 192 atoms): 23 to 56 s each on 4 vCPUs (AMD EPYC, Intel Xeon).", "PBEsol test for moments, in VASP, 4 runs (141 to 192 atoms): 747 to 2,122 s each on 32 vCPUs (AMD EPYC).", "PBEsol relaxation, in VASP, 5 runs (141 to 192 atoms): 2,010 to 4,797 s each on 32 vCPUs (AMD EPYC, Intel Xeon).", "r²SCAN single point with optical matrix elements, in VASP, 6 runs (141 to 192 atoms): 3,235 to 13,492 s each on 32 vCPUs (AMD EPYC, Intel Xeon).", "PBEsol single point with optical matrix elements, in VASP, 6 runs (141 to 192 atoms): 2,429 to 6,028 s each on 32 vCPUs (AMD EPYC, Intel Xeon).", "LDA single point with optical matrix elements, in VASP, 6 runs (141 to 192 atoms): 1,886 to 7,324 s each on 32 vCPUs (AMD EPYC, Intel Xeon)."]}